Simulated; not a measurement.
{"formula": "Ga2TiO5", "space_group": "P2_1", "property": "elastic stiffness", "method": {"name": "r²SCAN, from the stresses under strains of about 1% with the atoms relaxed, at 0 K", "program": "dft", "known_error": "In our tests of r²SCAN on semiconductors and insulators without moments, the bulk modulus was typically 6% from the measured one (167 crystals), and the shear modulus 4%, mostly too high (57)."}, "notes": ["The constants are the independent ones, in Voigt's notation, with x along a and y in the plane of a and b.", "The first three moduli are a polycrystal's, as Hill's means of Reuss's and Voigt's bounds, and they give the sound speeds and the Debye temperature. The hydrostatic bulk modulus is a single crystal's, in the limit of zero pressure. The minimum conductivity is Cahill's estimate of what vibrations alone would carry in the same solid fully disordered, at high temperature, and isn't the crystal's.", "An elastically stable crystal can still have unstable vibrations.", "The remaining notes are on the crystal's structure and ground state.", "In a wide-gap oxide of Ti, V, Nb, Ta, Mo or W, the gap in r²SCAN is typically 0 to 15% below the measured edge of absorption, by our tests."], "structure": {"cell": {"a": 5.217, "b": 9.892, "c": 7.319, "beta": 110.52}, "sites": [["Ga", "2a", 0.1212, 0, 0.4047], ["Ga", "2a", 0.223, 0.3113, 0.9298], ["Ga", "2a", 0.223, 0.6852, 0.9313], ["Ga", "2a", 0.2285, 0.6831, 0.4321], ["Ti", "2a", 0.1407, 0.9992, 0.9091], ["Ti", "2a", 0.2408, 0.3109, 0.4349], ["O", "2a", 0.0151, 0.4988, 0.3729], ["O", "2a", 0.0124, 0.5014, 0.8841], ["O", "2a", 0.1115, 0.683, 0.1555], ["O", "2a", 0.1316, 0.3336, 0.6558], ["O", "2a", 0.1237, 0.3224, 0.1577], ["O", "2a", 0.1131, 0.6744, 0.6511], ["O", "2a", 0.3988, 0.1346, 0.4788], ["O", "2a", 0.4067, 0.1308, 0.9737], ["O", "2a", 0.4027, 0.8662, 0.972], ["O", "2a", 0.4024, 0.865, 0.4802]], "relaxed_in": "r²SCAN", "starting_structure": "a calculated one from the Materials Project"}, "values": {"bulk_modulus_GPa": 199, "shear_modulus_GPa": 76.7, "young_modulus_GPa": 204, "poisson_ratio": 0.33, "elastically_stable": true, "elastic_constants_GPa": {"C11": 311, "C12": 112, "C13": 180, "C22": 291, "C23": 156, "C33": 306, "C44": 106, "C55": 63.1, "C66": 75.7, "C15": 7.2, "C25": -19.0, "C35": -3.2, "C46": -12.1}, "density_g_per_cm3": 5.02, "hydrostatic_bulk_modulus_GPa": 197, "bulk_modulus_bounds_GPa": [197, 200], "shear_modulus_bounds_GPa": [73.9, 79.5], "universal_anisotropy_index": 0.4, "bulk_over_shear_modulus": 2.59, "young_moduli_along_x_y_z_GPa": [201, 204, 169], "linear_compressibilities_along_x_y_z_per_TPa": [1.76, 2.19, 1.12], "longitudinal_sound_speed_km_per_s": 7.74, "transverse_sound_speed_km_per_s": 3.91, "mean_sound_speed_km_per_s": 4.38, "debye_temperature_K": 586, "minimum_lattice_thermal_conductivity_W_per_m_K": 1.7}, "ground_state": {"method": "r²SCAN", "program": "dft", "energy_above_hull_meV_per_atom": 40, "magnetic_order": "none"}, "run_times": {"this_property": ["r²SCAN relaxation in a fixed cell for the elastic constants, 9 runs (32 atoms, 60 k-points): from 18 s (2 steps) to 1.8 min (5 steps) on 16 vCPUs, summing to 9.1 min."]}}